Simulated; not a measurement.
{"formula": "Ba5Co5O14", "space_group": "C2", "property": "magnetic ground state among collinear orders", "method": {"name": "r²SCAN+U (U = 2.3 eV on Co)", "program": "dft", "known_error": "On oxides and halides with a U in our tests, it told rightly whether a magnet has a net moment or is an antiferromagnet in 158 of 184, missed measured ordered moments by 0.3 μB on average, and gave an order to 10 of 11 that really have none. Its competing phases and elements may have used one too. Put on one zero, their energies agreed within 0.13 meV per atom in nine of ten, but about one magnetic run in fifty ended in another state."}, "notes": ["The moments are spins alone, and a site's is that within a sphere whose radius is about 0.4 of its atom's shortest bond.", "A label such as Co1 counts that element's sites, in the structure's order.", "In our tests on oxides, the gap in r²SCAN with a U missed measured ones by 0.5 eV on average, and was about as often too wide as too narrow.", "With a U, an order of the d orbitals can distort a crystal far more than it really does."], "caution": "Some of these results are doubtful; see the notes after them.", "structure": {"cell": {"a": 9.828, "b": 5.663, "c": 11.868, "beta": 90.02}, "sites": [["Ba", "2a", 0, 0, 0], ["Ba", "4c", 0.1661, 0.4843, 0.7713], ["Ba", "4c", 0.1678, 0.4814, 0.4195], ["Co", "2b", 0, 0.9814, 0.5], ["Co", "4c", 0.0025, 0.9827, 0.2916], ["Co", "4c", 0.1672, 0.4839, 0.1388], ["O", "4c", 0.0712, 0.2004, 0.6009], ["O", "4c", 0.0707, 0.763, 0.6019], ["O", "4c", 0.0798, 0.2315, 0.1981], ["O", "4c", 0.08, 0.7446, 0.191], ["O", "4c", 0.1485, 0.981, 0.3967], ["O", "4c", 0.1643, 0.9862, 0.8011], ["O", "4c", 0.168, 0.4636, 0.9928]], "relaxed_in": "r²SCAN+U (U = 2.3 eV on Co)", "starting_structure": "a calculated one from the Materials Project"}, "values": {"magnetic_order": "ferrimagnetic", "kind_of_order_is_decided_in_this_method": false, "net_moment_μB_per_formula_unit": 9.0, "magnetisation_T": 0.32, "site_moments_μB": {"Co1": -0.94, "Co2": 0.17, "Co3": 2.89, "O7": 0.49, "O5": 0.06, "O4": 0.3, "O3": 0.3, "O6": 0.31}, "list_of_orders": [{"order": "parallel spins", "energy_meV_per_magnetic_atom": 0}, {"order": "spins opposed in 1/3 of the Co3–Co3 pairs at 4.64 Å and 1/4 of the Co1–Co3 pairs at 5.38 Å", "energy_meV_per_magnetic_atom": 1.9}, {"order": "spins opposed in 1/3 of the Co3–Co3 pairs at 4.64 Å and half of the Co1–Co3 pairs at 5.38 Å", "energy_meV_per_magnetic_atom": 2.5}, {"order": "spins opposed in all of the Co3–Co3 pairs at 4.64 Å and none of the Co1–Co3 pairs at 5.38 Å", "energy_meV_per_magnetic_atom": 2.5}, {"order": "the ground state's order (spins opposed in none of the Co3–Co3 pairs at 4.64 Å and all of the Co1–Co3 pairs at 5.38 Å)", "energy_meV_per_magnetic_atom": 3.6}]}, "ground_state": {"method": "r²SCAN+U", "program": "dft", "energy_above_hull_meV_per_atom": 2}, "notes_on_the_results": {"notes": ["By their coarse meshes of k-points, the list's energies can be several meV off.", "The crystal's relaxation began in space group P-3m1 with 24 atoms in the primitive cell, and didn't keep that symmetry.", "The magnetic order is undecided, since the lowest states are too close to rank with confidence. One of them has a net moment of 1.0 μB per formula unit, and the values are for another. Spins are parallel out to 4.64 Å, and opposed in all of the Co1–Co3 pairs at 5.39 Å and in none of the Co1–Co1 pairs at 5.67 Å. That leaves out the Co atoms with smaller moments. The pairs that O bridges at over 140° are Co–O–Co at 3.73 Å (162 to 168°) and 3.76 Å (169°), all parallel.", "This is the lowest state found from 18 collinear starts. The list's distances and energies, per magnetic atom, are from rougher runs with fewer k-points, on the structure relaxed from parallel spins. With the two compared states relaxed and with the full k-points, this state lies 0.4 meV per magnetic atom below parallel spins. In the rougher runs, an opposed order at +2.5 meV per magnetic atom has a gap in r²SCAN+U that is 0.16 eV wider than parallel spins'. The list leaves out further states, from +3.7 up. The atoms that count as magnetic here are 3/5 of the Co.", "The electrons with a U may settle in several states, and this is the lowest that a search found in this cell. The orbitals with a U have less symmetry than the starting structure, and the atoms were free to follow. A run that starts from free atoms' orbitals, with high parallel spins, ends instead in a metal. Before DFT's relaxation, which may have begun from a structure that a learned potential had relaxed, that lies 46 meV per atom above the lowest state that a search of the orbitals finds."]}}